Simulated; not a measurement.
{"series": "recombinative desorption, as the cover of the other sites changes (reaction: H* + H* → H₂(g); crystal: Si₀.₇₅Ge₀.₂₅; face: (001)-2×1; strain: that of growth on Si; at neighbouring atoms of two dimers in one row (Si–H and Si–H))", "what_changes": "the cover of the other sites", "about": "These values are gathered from the members' own records, and the series may have further members that aren't given here. A pair of members is compared in the methods that have both. The methods disagree on it if two put it in opposite orders, each by more than any stated margin, and it's otherwise too close to tell if one is within that margin. Signs are counted likewise. A percentage is null where the mean size is within the margin. Agreement between methods doesn't show that they're right.", "quantities": [{"quantity": "the barrier from the lowest earlier minimum on the surface to the saddle, in eV", "methods_and_checks": ["Plane-wave PAW DFT on slabs in the DFT code, with no zero-point terms. A learned potential proposed the structures, r²SCAN+rVV10 converged them, and any other method is a single point on those. This sort of step missed our check against measurements. Against 6 measured barriers to the desorption of H₂ from Si, Ge and diamond, and of HCl and HBr from Ge, with zero-point terms added and the lowest of our mechanisms for each, r²SCAN+rVV10 was off by 0.33 eV on average (15% of their mean size), and too high in 4. On the same structures the error was 0.34 eV (15%) in HSE06-D3(BJ), 0.43 eV (19%) in rev-vdW-DF2, 0.49 eV (21%) in RPBE. Of 8 differences over 0.3 eV between those cases, r²SCAN+rVV10 had the right sign in 8, and was off by 0.63 eV (39%) on average. Most of the references rest on desorption peaks with an assumed prefactor, and are uncertain by about 15%. The largest misses, on diamond, are each for one mechanism. RPBE has no dispersion term, so can put a state that dispersion binds, as it does a large adsorbed molecule, far too high. The methods' agreement is therefore also counted without it."], "members": [{"member": "H", "r²SCAN+rVV10": 2.35, "HSE06-D3(BJ)": 2.32, "rev-vdW-DF2": 2.1, "RPBE": 2.14, "ωB97M-V": 2.83}, {"member": "none", "r²SCAN+rVV10": 1.97, "HSE06-D3(BJ)": 1.9, "rev-vdW-DF2": 1.75, "RPBE": 1.76}], "agreement": {"margin": 0.03, "all methods but RPBE": {"on_each_member's_sign": {"agree": 2, "disagree": 0}, "on_each_pair's_order": {"agree": 1, "disagree": 0}}, "all methods": {"on_each_member's_sign": {"agree": 2, "disagree": 0}, "on_each_pair's_order": {"agree": 1, "disagree": 0}}, "HSE06-D3(BJ) against r²SCAN+rVV10": {"on_each_member's_sign": {"agree": 2, "disagree": 0}, "on_each_pair's_order": {"agree": 1, "disagree": 0}, "mean_difference": -0.05, "mean_absolute_difference_as_percent_of_the_mean_size": 2.3, "mean_absolute_difference_in_changes_between_members_as_percent_of_their_mean_size": 10.5}, "rev-vdW-DF2 against r²SCAN+rVV10": {"on_each_member's_sign": {"agree": 2, "disagree": 0}, "on_each_pair's_order": {"agree": 1, "disagree": 0}, "mean_difference": -0.235, "mean_absolute_difference_as_percent_of_the_mean_size": 10.9, "mean_absolute_difference_in_changes_between_members_as_percent_of_their_mean_size": 7.9}, "RPBE against r²SCAN+rVV10": {"on_each_member's_sign": {"agree": 2, "disagree": 0}, "on_each_pair's_order": {"agree": 1, "disagree": 0}, "mean_difference": -0.21, "mean_absolute_difference_as_percent_of_the_mean_size": 9.7, "mean_absolute_difference_in_changes_between_members_as_percent_of_their_mean_size": 0.0}}}, {"quantity": "the largest rise on the whole way from the reactants to the products, any desorption included, in eV", "methods_and_checks": ["Plane-wave PAW DFT on slabs in the DFT code, with no zero-point terms. A learned potential proposed the structures, r²SCAN+rVV10 converged them, and any other method is a single point on those. This sort of step missed our check against measurements. Against 6 measured barriers to the desorption of H₂ from Si, Ge and diamond, and of HCl and HBr from Ge, with zero-point terms added and the lowest of our mechanisms for each, r²SCAN+rVV10 was off by 0.33 eV on average (15% of their mean size), and too high in 4. On the same structures the error was 0.34 eV (15%) in HSE06-D3(BJ), 0.43 eV (19%) in rev-vdW-DF2, 0.49 eV (21%) in RPBE. Of 8 differences over 0.3 eV between those cases, r²SCAN+rVV10 had the right sign in 8, and was off by 0.63 eV (39%) on average. Most of the references rest on desorption peaks with an assumed prefactor, and are uncertain by about 15%. The largest misses, on diamond, are each for one mechanism. RPBE has no dispersion term, so can put a state that dispersion binds, as it does a large adsorbed molecule, far too high. The methods' agreement is therefore also counted without it."], "members": [{"member": "H", "r²SCAN+rVV10": 2.35, "HSE06-D3(BJ)": 2.37, "rev-vdW-DF2": 2.27, "RPBE": 2.14, "ωB97M-V": 2.83}, {"member": "none", "r²SCAN+rVV10": 1.97, "HSE06-D3(BJ)": 1.9, "rev-vdW-DF2": 1.75, "RPBE": 1.76}], "agreement": {"margin": 0.03, "all methods but RPBE": {"on_each_member's_sign": {"agree": 2, "disagree": 0}, "on_each_pair's_order": {"agree": 1, "disagree": 0}}, "all methods": {"on_each_member's_sign": {"agree": 2, "disagree": 0}, "on_each_pair's_order": {"agree": 1, "disagree": 0}}, "HSE06-D3(BJ) against r²SCAN+rVV10": {"on_each_member's_sign": {"agree": 2, "disagree": 0}, "on_each_pair's_order": {"agree": 1, "disagree": 0}, "mean_difference": -0.025, "mean_absolute_difference_as_percent_of_the_mean_size": 2.1, "mean_absolute_difference_in_changes_between_members_as_percent_of_their_mean_size": 23.7}, "rev-vdW-DF2 against r²SCAN+rVV10": {"on_each_member's_sign": {"agree": 2, "disagree": 0}, "on_each_pair's_order": {"agree": 1, "disagree": 0}, "mean_difference": -0.15, "mean_absolute_difference_as_percent_of_the_mean_size": 6.9, "mean_absolute_difference_in_changes_between_members_as_percent_of_their_mean_size": 36.8}, "RPBE against r²SCAN+rVV10": {"on_each_member's_sign": {"agree": 2, "disagree": 0}, "on_each_pair's_order": {"agree": 1, "disagree": 0}, "mean_difference": -0.21, "mean_absolute_difference_as_percent_of_the_mean_size": 9.7, "mean_absolute_difference_in_changes_between_members_as_percent_of_their_mean_size": 0.0}}}, {"quantity": "the reaction energy, in eV", "methods_and_checks": ["Plane-wave PAW DFT on slabs in the DFT code, with no zero-point terms. A learned potential proposed the structures, r²SCAN+rVV10 converged them, and any other method is a single point on those. This sort of step missed our check against measurements. Against 6 measured barriers to the desorption of H₂ from Si, Ge and diamond, and of HCl and HBr from Ge, with zero-point terms added and the lowest of our mechanisms for each, r²SCAN+rVV10 was off by 0.33 eV on average (15% of their mean size), and too high in 4. On the same structures the error was 0.34 eV (15%) in HSE06-D3(BJ), 0.43 eV (19%) in rev-vdW-DF2, 0.49 eV (21%) in RPBE. Of 8 differences over 0.3 eV between those cases, r²SCAN+rVV10 had the right sign in 8, and was off by 0.63 eV (39%) on average. Most of the references rest on desorption peaks with an assumed prefactor, and are uncertain by about 15%. The largest misses, on diamond, are each for one mechanism. RPBE has no dispersion term, so can put a state that dispersion binds, as it does a large adsorbed molecule, far too high. The methods' agreement is therefore also counted without it."], "members": [{"member": "H", "r²SCAN+rVV10": 2.34, "HSE06-D3(BJ)": 2.37, "rev-vdW-DF2": 2.27, "RPBE": 2.12, "ωB97M-V": 2.75}, {"member": "none", "r²SCAN+rVV10": 1.78, "HSE06-D3(BJ)": 1.69, "rev-vdW-DF2": 1.51, "RPBE": 1.35}], "agreement": {"margin": 0.03, "all methods but RPBE": {"on_each_member's_sign": {"agree": 2, "disagree": 0}, "on_each_pair's_order": {"agree": 1, "disagree": 0}}, "all methods": {"on_each_member's_sign": {"agree": 2, "disagree": 0}, "on_each_pair's_order": {"agree": 1, "disagree": 0}}, "HSE06-D3(BJ) against r²SCAN+rVV10": {"on_each_member's_sign": {"agree": 2, "disagree": 0}, "on_each_pair's_order": {"agree": 1, "disagree": 0}, "mean_difference": -0.03, "mean_absolute_difference_as_percent_of_the_mean_size": 2.9, "mean_absolute_difference_in_changes_between_members_as_percent_of_their_mean_size": 21.4}, "rev-vdW-DF2 against r²SCAN+rVV10": {"on_each_member's_sign": {"agree": 2, "disagree": 0}, "on_each_pair's_order": {"agree": 1, "disagree": 0}, "mean_difference": -0.17, "mean_absolute_difference_as_percent_of_the_mean_size": 8.3, "mean_absolute_difference_in_changes_between_members_as_percent_of_their_mean_size": 35.7}, "RPBE against r²SCAN+rVV10": {"on_each_member's_sign": {"agree": 2, "disagree": 0}, "on_each_pair's_order": {"agree": 1, "disagree": 0}, "mean_difference": -0.325, "mean_absolute_difference_as_percent_of_the_mean_size": 15.8, "mean_absolute_difference_in_changes_between_members_as_percent_of_their_mean_size": 37.5}}}]}